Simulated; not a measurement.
{"formula": "SnGeCl4", "space_group": "C2/m", "property": "spin–orbit splittings at the band edges", "method": {"name": "r²SCAN with spin–orbit coupling", "program": "dft", "known_error": "In our tests on 11 semiconductors with no atom heavier than tellurium, r²SCAN's split-off energies were typically 5% under the measured ones (in Carrier and Wei, arXiv:cond-mat/0403409), while its gaps are usually too narrow, and its spin splittings have had only one test against measurement (Sakano et al., arXiv:1205.3005)."}, "notes": ["The bands, and so the gap, were made self-consistent with spin–orbit coupling, with no atom moved.", "The crystal has an inversion, which with time reversal keeps every level twofold, so no band's spins are split.", "Coordinates of k are in the reciprocal axes of the conventional cell.", "The remaining notes are on the crystal's structure and ground state.", "The gap of a halide in r²SCAN+rVV10 is typically 25 to 35% too narrow, by our tests."], "structure": {"cell": {"a": 11.685, "b": 4.038, "c": 7.093, "beta": 102.02}, "sites": [["Sn", "2a", 0, 0, 0], ["Ge", "2d", 0, 0.5, 0.5], ["Cl", "4i", 0.1252, 0, 0.3915], ["Cl", "4i", 0.3683, 0, 0.1419]], "relaxed_in": "r²SCAN+rVV10", "starting_structure": "a calculated one from the Alexandria database"}, "values": {"r²SCAN_gap_without_the_coupling_eV": 2.6, "r²SCAN_gap_with_the_coupling_eV": 2.57, "valence_top_at": "near k = (0.98, 0.44, 0)", "conduction_bottom_at": "zone-boundary point k = (1, 0, 0)", "valence_spin_splitting_meV": 0, "valence_spin_splitting_coefficient_α_eV_Å": 0, "conduction_spin_splitting_meV": 0, "conduction_spin_splitting_coefficient_α_eV_Å": 0}, "ground_state": {"method": "r²SCAN+rVV10", "program": "dft", "energy_above_hull_meV_per_atom": 102, "magnetic_order": "none"}, "notes_on_the_results": {"notes": ["Without the coupling, neither edge is a threefold level that lies clear of the other bands, so no split-off energy is given."]}, "run_times": {"this_property": ["r²SCAN single point, 2 runs (6 atoms): 7 s (60 k-points) and 15 s (288 k-points) on 4 vCPUs (Intel Xeon).", "r²SCAN single point with band energies, 3 runs (6 atoms, 60 k-points): from 7 s (bands at 107 k-points) to 9 s (bands at 49 k-points) on 4 vCPUs, summing to 24 s.", "r²SCAN+SOC single point with band energies (6 atoms, 60 k-points, with a search for the band edges over many further k-points): 11 s on 16 vCPUs (Intel Xeon).", "Together these used 6.0 vCPU-minutes."]}}